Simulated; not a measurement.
{"formula": "Cs3K3CdCl8", "space_group": "R-3m", "property": "refractive index and optical absorption", "method": {"name": "r²SCAN+rVV10 by independent particles, moved to HSE06's gap, without excitons, local fields, phonons or spin–orbit coupling", "program": "dft", "known_error": "In our tests on 54 crystals with direct gaps over 1.2 eV, it missed the refractive index measured below the gap by 3% on average, while Abbe numbers were about a quarter too high, and absorption near the edge was often only half the measured."}, "notes": ["The onsets rest on HSE06's gap, which is too narrow in such halides, and leave out excitons, which lower a real edge and so take back part of that error. In our tests on five, that gap lay from 1.5 eV under the measured edge of absorption to 0.3 above it.", "The remaining notes are on the crystal's structure and ground state.", "The gap of a halide in r²SCAN+rVV10 is typically 25 to 35% too narrow, by our tests."], "structure": {"cell": {"a": 8.893, "c": 23.658}, "sites": [["Cs", "9d", 0.5, 0, 0.5], ["K", "9e", 0.5, 0, 0], ["Cd", "3a", 0, 0, 0], ["Cl", "6c", 0, 0, 0.2605], ["Cl", "18h", 0.1436, 0.8564, 0.0637]], "relaxed_in": "r²SCAN+rVV10", "starting_structure": "a calculated one from the Alexandria database"}, "values": {"refractive_index_at_long_wavelengths": 1.57, "electronic_permittivity": 2.48, "refractive_index_at_589_nm": 1.59, "refractive_index_at_589_nm_by_polarisation": {"across c": 1.59, "along c": 1.6}, "birefringence_at_long_wavelengths": 0.008, "birefringence_at_589_nm": 0.009, "abbe_number": 45, "onset_of_direct_absorption_at_1_per_μm_eV": 5.56, "onset_above_band_gap_eV": 0.2, "onset_of_direct_absorption_at_10_per_μm_eV": 6.32, "direct_absorption_at_589_nm_per_μm": 0, "efficiency_of_an_ideal_solar_cell_0.5_μm_thick_by_direct_absorption_percent": 0.0}, "ground_state": {"method": "r²SCAN+rVV10", "program": "dft", "energy_above_hull_meV_per_atom": 56, "magnetic_order": "none"}, "notes_on_the_results": {"notes": ["Every transition is moved up by 0.80 eV, which makes the least direct gap 5.41 eV, as in HSE06. The band gap in HSE06 is 5.37 eV, and without phonons nothing is absorbed between the two.", "The transition across r²SCAN+rVV10's least direct gap, at Γ, is forbidden or nearly so: its Kane energy 2|p|²/m is under 0.01 eV. The first transition at that point whose mean Kane energy is 1 eV or more lies 0.13 eV higher.", "The polarisations' onsets lie close together: their spread, from where one reaches 1 per μm to where all do, is 0.04 eV.", "Up to 12 eV, the mean ε₂, smoothed by 0.1 eV, has peaks of 0.75 at 6.5 eV, 1.6 at 7.7 eV, 2.9 at 9.4 eV and 3.3 at 11.1 eV."]}, "run_times": {"this_property": ["HSE06 single point with band energies (15 atoms, 16 k-points, bands at 2 k-points): 26 s on 16 vCPUs (Intel Xeon).", "r²SCAN+rVV10 single point with independent-particle optics (15 atoms, 50 k-points, 157 bands, k·p interpolation between the k-points): 86 s on 4 vCPUs (Intel Xeon).", "r²SCAN+rVV10 single point with independent-particle optics (15 atoms, 50 k-points, 1 k-point for the optics, 49 empty bands): 55 s on 4 vCPUs (Intel Xeon).", "Together these used 16 vCPU-minutes."]}}